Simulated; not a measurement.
{"formula": "Ca2LaTaN4", "space_group": "Pmn2_1", "property": "second-order optical susceptibility", "method": {"name": "r²SCAN perturbation theory to third order, for the electrons at low frequency with the ions held", "program": "The DFT code, with our own scripts for the figures over directions", "known_error": "In our tests on 17 crystals with gaps over 1.5 eV in r²SCAN, a main entry was typically 15% from the one measured with infrared light and at worst 3 times it, in NaNO₂, and small entries were far rougher."}, "notes": ["The response has local fields but no excitons, and keeps r²SCAN's own gap, which is about 2.5 eV on its k-mesh, though a mesh can miss the band edges.", "d is half of χ⁽²⁾, in Voigt's notation with x, y and z along a, b and c. Symmetry, and Kleinman's at low frequency, gives the entries that aren't listed, and all change sign in the inverted crystal.", "A powder's d is Kurtz and Perry's root mean square over orientations, which ignores phase matching. The largest d is a size, without its sign.", "Miller's ratio is the powder's d over the cube of the mean linear susceptibility.", "The values leave out spin–orbit coupling.", "The remaining notes are on the crystal's structure and ground state.", "The gap in r²SCAN is typically 20 to 30% too narrow, by our tests."], "values": {"powder_d_pm_per_V": 5.92, "largest_d_with_pump_and_harmonic_polarised_alike_pm_per_V": 12.5, "light_polarised_for_that_d": "along c", "d_pm_per_V": {"d33": 12.5, "d32": -4.95, "d31": -4.47}, "refractive_indices_for_light_polarised": {"along a": 2.37, "along b": 2.245, "along c": 2.338}, "miller_ratio_pm_per_V": 0.071}, "structure": {"cell": {"a": 7.709, "b": 6.746, "c": 5.414}, "sites": [["Ca", "4b", 0.2468, 0.1661, 0], ["La", "2a", 0, 0.3498, 0.4983], ["Ta", "2a", 0, 0.6813, 0.0288], ["N", "2a", 0, 0.3929, 0.9641], ["N", "2a", 0, 0.6822, 0.3834], ["N", "4b", 0.2187, 0.8173, 0.9446]], "relaxed_in": "r²SCAN", "starting_structure": "a calculated one from the Alexandria database"}, "ground_state": {"method": "r²SCAN", "program": "dft", "energy_above_hull_meV_per_atom": 0, "magnetic_order": "none"}, "run_times": {"this_property": ["r²SCAN DFPT Raman tensors and χ⁽²⁾ with their ground state (16 atoms, 60 k-points, further k-points of its own for the field's response): 4.6 min on 16 vCPUs (Intel Xeon)."]}}